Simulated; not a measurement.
{"formula": "Ba2Cu4USe6", "space_group": "P2_1/c", "property": "magnetic ground state among collinear orders", "method": {"name": "r²SCAN", "program": "dft", "known_error": "On compounds of Ce, Yb and the actinides in our tests, it told rightly whether a magnet has a net moment or is an antiferromagnet in 29 of 41, and gave moments to 30 of 43 that have no magnetic order. Its competing phases and elements may have used any of our builds. Put on one zero, their energies agreed within 0.13 meV per atom in nine of ten, but about one magnetic run in fifty ended in another state."}, "notes": ["The moments are spins alone, and a site's is that within a sphere whose radius is about 0.4 of its atom's shortest bond.", "A label such as Se2 counts that element's sites, in the structure's order.", "The values with spin–orbit coupling rest on a further run, with no atom moved and the spins started along c. All the others leave it out. A small change in an actinide's spin doesn't show that the coupling matters little.", "A partly filled 5f shell has several states in r²SCAN, and a calculation can end in one that is up to 0.1 eV per atom above the lowest, with another gap and another ranking of the magnetic orders.", "The moments on uranium are the spins alone, without the orbital moment, which opposes the spin and is usually as large or larger. The real moments on uranium, and their order, may be quite different, or they may vanish.", "r²SCAN puts the filled 5f levels of uranium too high and the empty ones too low, so the real gap may be much wider than r²SCAN's."], "caution": "Some of these results are doubtful; see the notes after them.", "values": {"magnetic_order": "ferromagnetic", "kind_of_order_is_decided_in_this_method": false, "net_moment_μB_per_formula_unit": 2.0, "magnetisation_T": 0.076, "site_moments_μB": {"U": 2.05, "Se2": -0.03}, "with_spin_orbit": {"sizes_of_spin_moments_μB": {"U": 1.91}, "net_spin_moment_μB_per_formula_unit": 1.9}, "without_it_on_the_same_k_points": {"sizes_of_spin_moments_μB": {"U": 2.05}, "net_spin_moment_μB_per_formula_unit": 2.0}, "list_of_orders": [{"order": "spins opposed in none of the U–U pairs at 6.67 Å and all at 7.30 Å", "energy_meV_per_magnetic_atom": -0.6}, {"order": "parallel spins", "energy_meV_per_magnetic_atom": 0}, {"order": "spins opposed in 1/4 of the U–U pairs at 6.67 Å and none at 7.30 Å", "energy_meV_per_magnetic_atom": 0.4}, {"order": "spins opposed in half of the U–U pairs at 6.67 Å and all at 7.30 Å", "energy_meV_per_magnetic_atom": 0.6}, {"order": "spins opposed in all of the U–U pairs at 6.67 Å and all at 7.30 Å", "energy_meV_per_magnetic_atom": 1.5}]}, "structure": {"cell": {"a": 7.297, "b": 9.875, "c": 8.976, "beta": 107.79}, "sites": [["Ba", "4e", 0.482, 0.2345, 0.3739], ["Cu", "4e", 0.0036, 0.5002, 0.8605], ["Cu", "4e", 0.07, 0.7473, 0.2669], ["U", "2a", 0, 0, 0], ["Se", "4e", 0.1055, 0.2159, 0.5276], ["Se", "4e", 0.2841, 0.5533, 0.3499], ["Se", "4e", 0.2885, 0.5618, 0.7917]], "relaxed_in": "r²SCAN", "starting_structure": "a calculated one from the Materials Project"}, "ground_state": {"method": "r²SCAN", "program": "dft", "energy_above_hull_meV_per_atom": 0}, "notes_on_the_results": {"notes": ["By their coarse meshes of k-points, the list's energies can be several meV off.", "The magnetic order is undecided, since the lowest states are too close to rank with confidence. One of them has opposed spins and no net moment, and the values are for another.", "No state is clearly lower than this one, of those found from eight collinear starts. The list's distances and energies, per U, are from rougher runs with fewer k-points, on the structure relaxed from parallel spins. With the full k-points, and relaxed only where that promised a gain, the best other state lies 0.6 meV per U lower. That is so slight that parallel spins are shown by convention. The gap depends on the order: in r²SCAN and on the same k-points, another state, with opposed spins and no net moment, has a gap that is 0.12 eV wider. The list leaves out further states, from +1.9 up."]}}